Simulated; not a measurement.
{"formula": "Cu3SbS4", "space_group": "I-42m", "property": "dilute substitutional solute", "of": {"solute": "Si"}, "method": {"name": "r²SCAN supercell, relaxed in a fixed cell and corrected for its strain", "program": "dft", "known_error": "In pure non-magnetic metals, plain r²SCAN missed 22 measured heats of solution by 0.13 eV on average and up to 0.5, 32 changes of volume by 0.6 Å³ and up to 3.8, with transition metals' the worst, and 18 bindings with a vacancy by 0.07 eV and up to 0.2, and all three heats at saturation were 0.3 to 0.7 eV too high; no compound was checked."}, "notes": ["One atom of Si took the place of one of Sb or Cu or S in a supercell of 48 atoms that repeats every 10.0 Å, and the atoms were relaxed in the fixed cell. Each of four unlike sites was calculated.", "An element's sites are numbered in the order in which the structure lists them.", "The values leave out spin–orbit coupling.", "The remaining notes are on the crystal's structure and ground state.", "r²SCAN puts Cu's and Ag's filled d levels too high, so such a compound's gap is typically 0.6 to 1.1 eV too narrow, and can close."], "structure": {"cell": {"a": 5.373, "c": 10.735}, "sites": [["Cu", "2a", 0, 0, 0], ["Cu", "4d", 0, 0.5, 0.25], ["Sb", "2b", 0, 0, 0.5], ["S", "8i", 0.2383, 0.2383, 0.1317]], "relaxed_in": "r²SCAN", "starting_structure": "a measured one from the Crystallography Open Database"}, "values": {"replaces": "Sb", "heat_of_solution_from_its_element_eV": -2.69, "chemical_potential_of_the_replaced_atom_for_that_heat_from_its_element_eV": -0.85, "heat_of_solution_at_saturation_eV": -0.15, "change_of_volume_Å3_per_solute_atom": -17.4}, "ground_state": {"method": "r²SCAN", "program": "dft", "energy_above_hull_meV_per_atom": 15, "magnetic_order": "none"}, "notes_on_the_results": {"notes": ["Its heat of solution on Sb is −2.69 eV, counted from Si (space group Fd-3m), so dissolving it gives off heat. That is for the growth of the host that favours the solute most, with a chemical potential, counted from the element at 0 K, of −0.85 eV for Sb, in equilibrium with elemental S, solid Cu₉Sb₄S₁₂ (structure by analogy) and solid CuS from our own calculations. The heat would be −0.35 eV on Cu2, −0.26 eV on Cu1 and 1.97 eV on S, in the growth that favours each. At saturation the heat on Sb is −0.15 eV, with chemical potentials, counted from the elements at 0 K, of −2.53 eV for Si and −0.85 eV for Sb, in equilibrium with elemental S, solid Cu₉Sb₄S₁₂ (structure by analogy), solid CuS from our own calculations and solid Cu₃SiS₄ from Alexandria. That heat depends on how stable solid Cu₉Sb₄S₁₂, solid CuS and solid Cu₃SiS₄ really are, for which only a predicted structure was used. With little or no cost even then, it may dissolve far beyond the dilute limit, or form a compound that isn't listed.", "With the Si on Sb, relaxing moves the nearest atoms: 4 S by 0.27 Å inwards. The Si stays on the site, and as nearest neighbours has 4 S at 2.17 Å. By the cell's stress and the host's bulk modulus, each atom of Si would shrink the crystal by 17.4 Å³, or 90% of a mean atom's volume. For the fixed cell's strain, 0.05 eV has been taken off its energy there. For a large misfit, larger cells changed the heats by up to 0.2 eV in our three tests, and may change them by more. This state has no moments, and no run started with one on the solute.", "On Cu2 the Si would change the volume by +13.7 Å³, and has 4 S at 2.11 to 2.17 Å. On Cu1 it would change the volume by +11.7 Å³, and has 4 S at 2.08 to 2.18 Å. On S it would change the volume by +3.8 Å³, and has 3 Cu at 2.29 Å and 1 Sb at 2.62 Å.", "No site between the atoms was calculated. Each cell was relaxed again after the Si had been pushed 0.3 Å off its place, so that no symmetry could hold it. That gained no more than 0.02 eV. A lower form may still have been missed. Zero-point motion and the entropy of vibrations are left out."]}, "run_times": {"this_property": ["Choice of a supercell: 2 s on 16 vCPUs (Intel Xeon).", "r²SCAN single point (8 atoms, 1,050 k-points): 47 s on 16 vCPUs (AMD EPYC).", "r²SCAN single point, 10 runs: from 28 s (8 atoms, 1,050 k-points) to 3.2 min (48 atoms, 175 k-points) on 16 vCPUs (AMD EPYC), summing to 20 min.", "r²SCAN relaxation in a fixed cell, 12 runs (48 atoms, 3×3×3 k-mesh): from 62 s to 2.1 min (both of those: 5 steps) on 16 vCPUs, summing to 17 min.", "Together these used 10 vCPU-hours.", "Its runs, timed or not, include those on the perfect crystal, but not any shared ones behind its elements' energies and its competing phases."]}}